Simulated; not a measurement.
{"material": "amorphous Si₇₆La₁₈Al₆ oxynitride with 59% N", "nominal_atomic_percent": {"Al": 2.45, "La": 7.34, "N": 34.94, "O": 24.28, "Si": 31.0}, "how_its_cells_were_made": "The learned potential PET-MAD-S 1.6 cooled 6 melts of about 102 atoms (starting temperature 3400 to 3800 K) at 74 to 83 K/ps, with its pressure corrected to DFT's, to 45% of their starting temperature, and then to 300 K in a few ps. VASP, in r²SCAN+rVV10 without spin, then relaxed each glass's atoms and volume at 0 K. Springs kept the hot anions from pairing. So fast a quench leaves more disorder than a real glass has, and the composition may really crystallise or unmix.", "cells": 6, "density": {"method": "The volume that VASP's r²SCAN+rVV10 gave after the learned potential's quench.", "known_error": "It was 4% from the measured density (root mean square) in 45 oxide glasses and dense films.", "g_per_cm3": 3.66}, "thermal_conductivity": {"method": "Calculated by the harmonic theory of Allen and Feldman, in r²SCAN+rVV10 without spin, by our plane-wave PAW DFT code. That relaxed each cell's atoms again at its volume, to 0.003 eV/Å, and found its force constants by perturbation theory, at 500 eV and Γ. They were interpolated to 4×4×4 wavevectors, with the long-ranged forces of the Born charges. A mode's diffusivity sums its couplings to the others by the heat flux, and we gave that sum's delta function a Gaussian's standard deviation of 1.5 to 1.6 meV, which is four spacings of the lower half of the modes. The modes have Bose–Einstein statistics, and the structure is frozen at every temperature. Anharmonicity, the long free paths of sound waves, any electrons' heat and a film's interfaces are left out.", "known_error": "It usually reads low, and it failed its check on films. For about 55 bulk oxide glasses at room temperature, it gave a median 0.8 of the measured value, and 0.65 to 1.1 for eight in ten. About a quarter of those were measured as diffusivities, which we multiplied by our own heat capacities. For 19 oxide and nitride films the median was 0.8 too, but that range was 0.5 to 1.6, and it predicted the changes between one laboratory's films no better than assuming none. In–Zn and In–Ga–Zn oxides read 0.45 to 0.75, and no oxide of Hf or Zr could be checked. Other temperatures are nearly unchecked, and the cold values can be much lower still, as Si₃N₄'s was at 100 K.", "numerical_tests": "In tests on three to fourteen oxide cells each, other k-points, a higher cutoff or HSE06 moved the value at 300 K by under 2%. Twice the atoms moved Al₂O₃'s by 2%, and SiO₂'s by −1 ± 8%. VASP's force constants, with our own sum, agreed within 3% in two cells.", "at_300_k_w_per_m_k": 0.884, "its_standard_error_over_the_cells": 0.02, "by_cell_at_300_k_w_per_m_k": {"1": 0.884, "2": 0.823, "3": 0.909, "4": 0.837, "5": 0.875, "6": 0.973}, "thermal_diffusivity_at_300_k_mm2_per_s": 0.449, "by_temperature_w_per_m_k": {"100 K": 0.361, "150 K": 0.55, "200 K": 0.694, "250 K": 0.802, "300 K": 0.884, "400 K": 0.995, "500 K": 1.06, "600 K": 1.11}}, "minimum_thermal_conductivity": {"method": "Cahill and Pohl's formula, for comparison, with the speeds of sound from Voigt's averages of VASP's r²SCAN+rVV10 elastic constants. For those a learned potential proposed how the ions follow a strain.", "known_error": "For about 75 oxides and nitrides, the value at 300 K was a median 1.0 times the measured one, and 0.7 to 1.6 for eight in ten. Such cells' Young's moduli average about a fifth under the measured ones, so the speeds are probably a tenth low.", "longitudinal_and_transverse_speeds_km_per_s": [6.9, 3.75], "at_300_k_w_per_m_k": 1.2, "at_high_temperature_w_per_m_k": 1.5}, "thermodynamics": {"method": "Our harmonic sums over the same r²SCAN+rVV10 modes of our DFT code, at constant volume.", "known_error": "They weren't checked against measurements. They leave out anharmonicity, expansion, the glass transition and the configurational entropy.", "heat_capacity_j_per_g_k": {"100 K": 0.178, "150 K": 0.289, "200 K": 0.386, "250 K": 0.468, "300 K": 0.537, "400 K": 0.638, "500 K": 0.705, "600 K": 0.749}, "vibrational_entropy_at_300_k_j_per_k_and_mole_of_atoms": 13.9, "zero_point_energy_mev_per_atom": 98.8}, "vibrations": {"method": "Our sums over the same harmonic r²SCAN+rVV10 modes and Allen–Feldman diffusivities of our DFT code, with the cells pooled. A participation ratio is 1 where all atoms share a mode's energy equally.", "known_error": "They weren't checked against measurements. In four cells of various glasses, VASP's wavenumbers agreed within about 5 cm⁻¹ (root mean square). So small a cell describes the lowest band poorly, and overstates a localised mode's participation ratio.", "columns": ["per cent of the modes", "their mean diffusivity in mm²/s", "per cent of the conductivity at 300 K", "their mean participation ratio at Γ", "per cent of the infrared intensity at Γ, by the Born charges of every cell"], "by_wavenumber_per_cm": {"0 to 100": [5.5, 0.611, 12.2, 0.08, 0.7], "100 to 200": [10.7, 0.556, 20.7, 0.32, 2.2], "200 to 300": [12.3, 0.536, 21.3, 0.45, 2.6], "300 to 400": [12.9, 0.494, 18.4, 0.46, 4.6], "400 to 500": [11.6, 0.422, 12.3, 0.44, 7.2], "500 to 600": [8.2, 0.333, 5.8, 0.37, 6.8], "600 to 700": [7.4, 0.266, 3.4, 0.31, 7.3], "700 to 800": [7.2, 0.202, 2.0, 0.27, 11.7], "800 to 900": [7.3, 0.188, 1.5, 0.19, 19.9], "900 to 1000": [7.0, 0.203, 1.2, 0.18, 17.9], "1000 to 1100": [6.2, 0.221, 0.8, 0.15, 12.7], "1100 to 1200": [3.2, 0.188, 0.3, 0.09, 5.5], "1200 to 1300": [0.5, 0.057, 0.0, 0.03, 1.0]}}, "dielectric_response": {"method": "Perturbation theory in r²SCAN+rVV10 by our DFT code, on a shifted 2×2×2 mesh, with the ions' part from the harmonic modes at Γ. One soft mode can dominate that part in a cell, so these are medians over every cell.", "known_error": "These weren't themselves checked against measurements. In 356 oxide cells both constants were a median 2% above those of a method in VASP, whose static constant erred by about 25% against measured oxides. That one was 1.6 to 1.8 times too high for five of nine films with much La or Zr, and only 0.4 to 0.6 of the four highest measured constants, those of Nb₂O₅, SrTa₂O₆, LaLuO₃ and a bismuth borate.", "electronic_dielectric_constant": 3.75, "static_dielectric_constant": 11.6, "mean_born_charges_e": {"Al": 2.73, "La": 4.02, "N": -2.42, "O": -2.07, "Si": 3.18}}, "run_times": ["r²SCAN+rVV10 relaxation, perturbation theory with a field and Allen–Feldman sums in our DFT code, 6 runs (98 to 103 atoms): 394 to 493 s each on 16 vCPUs (AMD EPYC)."]}